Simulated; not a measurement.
{"formula": "WMoCr", "space_group": "I4mm", "property": "optical response and colour of a metal", "method": {"name": "r²SCAN", "program": "dft", "known_error": "In our tests on 21 metals, its reflectance near 633 nm missed the measured one by 4 percentage points in the median, but by 19 to 28 in copper, TiN and AuAl₂, and in an earlier test by 38 in VN."}, "notes": ["The spectrum is that of independent particles, without local fields or spin–orbit coupling. The free electrons' damping isn't calculated, but taken as 0.1 eV. The transitions between bands are smeared by 0.1 eV, and their lifetimes, which would smooth peaks and dips, are left out.", "A reflectance is a flat surface's at normal incidence, and the colour is that of its mirror reflection in daylight. They and ε are means over polarisations. The film is free-standing and has that mean ε, and the sunlight is AM1.5G. The sphere is far smaller than the wavelength, and a value for a range is a mean over photon energy.", "These are the figures of the magnetic order that is given, and can change much with that order. The plasma energy and colour can be far off if the moments are false.", "The lowest plasmon is taken as the first energy at which ε₁ rises through zero with an ε₂ under 2, or under 5 if that zero is sharp. The strongest peak of energy loss can lie far higher. Over 8 eV ε₁ often grazes zero, so the plasmon can be many eV wide, and another zero could have counted. Its energy hasn't been tested against measurement.", "The remaining notes are on the crystal's structure and ground state.", "r²SCAN puts the magnetic metals Cr, Fe and Co too low in energy beside many of their compounds, so one that has been made can seem unstable, most of all where that element is among its competing phases."], "caution": "The crystal's structure or ground state is in some doubt; see the notes after the results.", "values": {"unscreened_plasma_energy_of_free_electrons_eV": 5.1, "polarisation_of_plasmon_and_onset": "none, as they are those of the mean ε", "lowest_plasmon_eV": 10.81, "interband_onset_eV": null, "reflectance_percent": {"450 nm": 60, "550 nm": 60, "633 nm": 58, "650 nm": 57}, "permittivity_at_633_nm": {"ε1": 5.9, "ε2": 31}, "interband_ε2": {"0.5 eV": 143, "0.75 eV": 88, "1 eV": 47, "1.25 eV": 34, "1.5 eV": 30, "2 eV": 31, "3 eV": 23, "5 eV": 20}, "colour_CIELAB": {"L*": 82, "a*": -1, "b*": 0, "C*": 1}, "sunlight_absorbed_by_an_opaque_piece_percent": 35, "daylight_through_a_10_nm_film_percent": 13, "width_of_hyperbolic_range_eV": 0.0, "absorption_of_a_small_sphere_in_water_um2_per_um3": {"400 to 700 nm": 9.2, "700 to 1350 nm": 4.0}, "mean_interband_ε2_from_800_to_2500_nm": 66}, "structure": {"cell": {"a": 3.07, "c": 9.19}, "sites": [["W", "2a", 0, 0, 0], ["Mo", "2a", 0, 0, 0.326], ["Cr", "2a", 0, 0, 0.6629]], "relaxed_in": "r²SCAN", "starting_structure": "a calculated one from the Alexandria database"}, "ground_state": {"method": "r²SCAN", "program": "dft", "energy_above_hull_meV_per_atom": 156, "magnetic_order": "antiferromagnetic", "kind_of_order_is_decided_in_this_method": false}, "notes_on_the_results": {"notes": ["The mean ε₁ first rises through zero at 1.65 eV, but with an ε₂ of 29 that is too damped to count as a plasmon. The lowest zero that is sharp, or has little loss, is the plasmon at 10.81 eV.", "Up to 8 eV, the mean ε₂ of the transitions between bands has local peaks of 164 at 0.6 eV and 23 at 4.5 eV. It is already over 1 at 0.3 eV, the lowest energy that is looked at, so no onset is given. A clear window, in which it stays under 1 just above the plasmon, is looked for only where the plasmon lies under 5 eV.", "The absorption of a small sphere of it in water has no strong, clear peak between 0.5 and 5 eV, but rises to 25 μm² per μm³ by 5 eV. The sphere's plasmon needs ε₁ near −3.5 and a small ε₂.", "From 4.19 eV to 4.38 eV, ε₁ is negative for one polarisation and positive for another, and that is the widest of several such stretches. But to count as hyperbolic it has to be larger in size than ε₂ in both, and no such range is 0.05 eV wide. Within that stretch it comes nearest at 4.30 eV, where ε is 0.69 + 22i across c and −0.74 + 22i along c.", "The remaining notes are on the crystal's structure and ground state.", "The magnetic order is undecided, since the lowest states are too close to rank with confidence. DFT often gives a metal weak moments that the real one lacks, so this one's may not be real."]}, "run_times": {"this_property": ["r²SCAN single point with independent-particle optics (6 atoms, 1,014 k-points, 507-point k-mesh for the optics, 102 bands, k·p interpolation between the k-points, spin-polarised): 4.6 min on 4 vCPUs (Intel Xeon)."]}}